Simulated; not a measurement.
{"formula": "CeCu2NpO2S2", "space_group": "P4mm", "property": "orbital make-up of the electronic states", "method": {"name": "r²SCAN, with Löwdin's projections of the states", "program": "our DFT code", "known_error": "In our tests on 61 crystals, our DFT code and VASP agreed within 0.05 eV on a centre and 1 point on a share nine times in ten, but another choice of orbitals often changes a share by 10 to 60% of itself, and typically moves a centre by 0.1 eV, or by 0.3 for an early metal's d and 0.7 for a metal's p."}, "notes": ["Our DFT code projects the states on free atoms' orbitals, made orthogonal by Löwdin's method, and our own script averages over energy, so counts and shares are approximate.", "A shell's centre is the mean energy of the middle 80% of its filled states, over all its element's atoms, and its marks are the means around their 10% and 90% points. Its count includes its share of the bonds, so a formally empty shell has one too.", "What a shell has below the lowest energy that is counted, as in the 2s bands of N, O and F, is left out, so its count can be short.", "Energies are from the valence-band top, and states are counted down to −12 eV. A shell may have gaps between its marks, so its centre is a mean and needn't be a level. Weight in a distant band can pull a mark far out, and the centre too.", "In reality the 5f states of Np are much changed by spin–orbit coupling and by correlation, which are left out, so their figures are only a rough guide.", "The shares of the highest filled and the lowest empty state are means over any states that are degenerate with them. Those within 0.3 eV can differ, since a flatter band nearby can outweigh that state.", "The rest of the states lies in shells that aren't named, such as most elements' outer s, or in no orbital, as between the atoms. Most metals' empty p shells aren't projected on, so their neighbours' counts and shares take in part of that weight.", "The d shells of Ce and Np are wide enough to take in part of the neighbours' states, so their weight in the filled states can be too high.", "These states are calculated without spin–orbit coupling, which would split Ce 4f.", "The remaining notes are on the crystal's structure and ground state.", "r²SCAN leaves the 4f electron of trivalent Ce at the Fermi level, which can make an insulator a metal. A partly filled 4f shell has several states in r²SCAN, and a calculation can end in one that is up to 0.1 eV per atom above the lowest.", "A partly filled 5f shell has several states in r²SCAN, and a calculation can end in one that is up to 0.1 eV per atom above the lowest, with another gap and another ranking of the magnetic orders.", "The ground state's moments on neptunium are the spins alone, without the orbital moments that spin–orbit coupling brings. The real moments on neptunium, and their order, may be quite different, or they may vanish.", "r²SCAN puts the filled 5f levels of neptunium too high and the empty ones too low, so the real gap may be much wider than r²SCAN's.", "r²SCAN can choose the wrong magnetic order, or give one to a crystal that really has none."], "caution": "The crystal's structure or ground state is in some doubt; see the notes after the results.", "values": {"filled_shells": {"Ce 5d": {"electrons_per_atom": 1.3, "centre_eV": -5.41, "lower_mark_eV": -6.7, "upper_mark_eV": -2.8}, "Ce 4f": {"electrons_per_atom": 1.2, "centre_eV": -0.59, "lower_mark_eV": -4.6, "upper_mark_eV": 0.0}, "Cu 3d": {"electrons_per_atom": 9.8, "centre_eV": -3.44, "lower_mark_eV": -5.3, "upper_mark_eV": -2.2}, "Np 6d": {"electrons_per_atom": 1.4, "centre_eV": -5.3, "lower_mark_eV": -6.9, "upper_mark_eV": -1.9}, "Np 5f": {"electrons_per_atom": 4.2, "centre_eV": -0.73, "lower_mark_eV": -3.1, "upper_mark_eV": -0.4}, "O 2p": {"electrons_per_atom": 4.7, "centre_eV": -5.08, "lower_mark_eV": -6.2, "upper_mark_eV": -4.0}, "S 3p": {"electrons_per_atom": 4.8, "centre_eV": -5.22, "lower_mark_eV": -7.1, "upper_mark_eV": -2.1}}, "shares_within_0.3_eV_of_the_valence_band_top_percent": {"Ce 4f": 80, "Np 5f": 12, "O 2p": 2, "Ce 5d": 2, "S 3p": 1, "Np 6d": 1, "Cu 3d": 1, "the rest": 1}, "shares_within_0.3_eV_of_the_conduction_band_bottom_percent": {"Ce 4f": 69, "Ce 5d": 16, "Cu 3d": 2, "Np 5f": 2, "S 3p": 2, "Np 6d": 1, "the rest": 8}, "shares_of_the_highest_filled_state_percent": {"Ce 4f": 84, "Np 5f": 6, "S 3p": 3, "O 2p": 3, "Ce 5d": 2, "Cu 3d": 1, "Np 6d": 1, "the rest": 1}, "shares_of_the_lowest_empty_state_percent": {"Ce 4f": 64, "Ce 5d": 19, "Np 5f": 3, "Np 6d": 2, "Cu 3d": 1, "the rest": 10}, "other_spins_edge_below_the_valence_band_top_eV": 1.34, "other_spins_edge_above_the_conduction_band_bottom_eV": 0.4, "top_and_bottom_have_opposite_spins": false}, "structure": {"cell": {"a": 3.917, "c": 8.438}, "sites": [["Ce", "1a", 0, 0, 0], ["Cu", "2c", 0.5, 0, 0.3548], ["Np", "1b", 0.5, 0.5, 0.6995], ["O", "2c", 0.5, 0, 0.8502], ["S", "1a", 0, 0, 0.5193], ["S", "1b", 0.5, 0.5, 0.1911]], "relaxed_in": "r²SCAN", "starting_structure": "a calculated one from the Open Quantum Materials Database"}, "ground_state": {"method": "r²SCAN", "program": "our DFT code", "energy_above_hull_meV_per_atom": 71, "magnetic_order": "ferromagnetic", "kind_of_order_is_decided_in_this_method": false}, "notes_on_the_results": {"notes": ["The remaining notes are on the crystal's structure and ground state.", "A distortion to a lower symmetry shifts atoms by up to 0.03 Å, which is averaged out in the structure that is given."]}, "run_times": {"this_property": ["Our DFT code, r²SCAN single point with density of states (16 atoms, 128 k-points, 686-point k-mesh for the density of states, spin-polarised): 7.7 min on 16 vCPUs (Intel Xeon)."]}}